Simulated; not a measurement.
{"formula": "Na6NiBr6Cl2", "space_group": "Fm-3m", "property": "effective masses", "method": {"name": "r²SCAN+U+rVV10 without spin–orbit coupling or phonons, as the bare bands' conductivity masses, averaged over each edge's carriers at 300 K", "program": "The DFT code and BoltzTraP2 26.3.1"}, "notes": ["The distance to the next band is the least at one k-point, among the states within 0.1 eV of the edge.", "The masses are averaged over magnetic domains.", "The moments are held in their order, which a real crystal may have lost at 300 K. Another order, even of nearly the same energy, can halve or double a heavy mass.", "These masses can depend strongly on the U, and with the same U two codes differed by a quarter in one of our tests. Real carriers in such a crystal may hop as small polarons, which are left out.", "The remaining notes are on the crystal's structure and ground state.", "In our tests on five chlorides and bromides, the gap in r²SCAN with a U was up to 1.5 eV too narrow.", "r²SCAN+U+rVV10 can choose the wrong magnetic order, or give one to a crystal that really has none."], "caution": "Some of these results are doubtful; see the notes after them.", "values": {"electron_mass_mₑ": 5.5, "electron_density_of_states_mass_mₑ": 5.0, "effective_density_of_conduction_states_at_300_K_per_cm3": 2.8e+20, "distance_to_the_next_conduction_band_of_its_spin_eV": 0.01, "hole_mass_mₑ": 2.8, "hole_density_of_states_mass_mₑ": 3.4, "effective_density_of_valence_states_at_300_K_per_cm3": 1.5e+20, "distance_to_the_next_valence_band_of_its_spin_eV": 0.06}, "structure": {"cell": {"a": 11.476}, "sites": [["Na", "24d", 0, 0.25, 0.25], ["Ni", "4a", 0, 0, 0], ["Br", "24e", 0.2271, 0, 0], ["Cl", "8c", 0.25, 0.25, 0.25]], "relaxed_in": "r²SCAN+U+rVV10 (U = 2.4 eV on Ni)", "starting_structure": "a calculated one, made by putting other elements into a structure from the Materials Project or the Crystallography Open Database and relaxing it with the learned potential PET-OMat"}, "ground_state": {"method": "r²SCAN+U+rVV10", "program": "dft", "energy_above_hull_meV_per_atom": 24, "magnetic_order": "antiferromagnetic"}, "notes_on_the_results": {"notes": ["The magnetic cell is twice as large as the crystal's primitive cell. That folds the bands, so the next band can be the same one, brought from another wavevector.", "The remaining notes are on the crystal's structure and ground state.", "The spins lie 8.1 Å or more apart and hardly couple, so they would be paramagnetic at all but the lowest temperatures."], "on_the_method": {"known_error": "We have no test on magnets or on bands as narrow as its electrons', whose masses depend strongly on the functional and the U, and whose real carriers often hop as small polarons."}}, "run_times": {"this_property": ["r²SCAN+U+rVV10 single point with band energies, 6 runs (30 atoms, 64 k-points, spin-polarised): from 18 s (bands at 1 k-point) to 4.1 min (bands at 320 k-points) on 16 vCPUs (Intel Xeon), summing to 11 min.", "BoltzTraP2, band interpolation and Boltzmann transport (30 atoms, 20 bands, 218 irreducible k-points): 4 s on 4 vCPUs (Intel Xeon).", "Together these used 2.9 vCPU-hours."]}}